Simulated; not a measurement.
{"film": "amorphous In–Ga–Zn oxide (In:Ga:Zn = 3:1:1)", "defect": "one added H", "series": "Added H atoms in amorphous In–Ga–Zn oxide (In:Ga:Zn = 3:1:1), from site to site", "method": "Plane-wave PAW DFT in our DFT code, at the one k-point (¼, ¼, ¼) and at the film's own fixed lattice. r²SCAN found the structures, with the middle of a smooth cutoff at 330 eV in the searches and then at 540 eV. HSE06, DD-PBE0 and HISS are single points at those structures, at 510 eV. DD-PBE0 has 1/ε∞ = 0.26 of exact exchange, by the film's calculated ε∞, and HISS is a double range-separated hybrid. An even number of electrons was relaxed without spin, and then tested for a lower magnetic state in r²SCAN, but in the hybrids only at saddles with a narrow gap. \"HSE06, relaxed\" is no single point, but has each structure converged again in HSE06. At each charge DFT relaxed starting structures about the site, and for a full shell that stayed there a learned potential proposed more. The lowest form at the site was taken, which needn't be the lowest in the cell. Where hops were searched, it then settled, step by step, into any lower minimum that it reaches with its electrons kept, either over less than 0.2 eV or, if that minimum is no hop away, by a way no higher than its lowest hop. Values are for the settled form unless they say otherwise. H was searched throughout one sphere, of radius 3.5 Å about an O, so its forms lie at different places. At +1 it's a hydroxyl. At −1 it was searched as H⁻ on metal, and separately as a hydroxyl beside two electrons that metals trap within 4.2 Å of the H, and a level takes the lower of those in each method unless it says otherwise. That second search mostly began by drawing two metals together as the O between them made way. It had no learned potential, hops or settling, so how fast its form arises is unknown, and charge 0 wasn't started from it. A formation energy has the Fermi level at the conduction edge, counts O from ½O₂ and H from ½H₂ at rest, and has Kumagai and Oba's correction for a charge's images. A level (q/q′) is the Fermi level at which those charges tie. Levels are counted from the same method's conduction edge in the perfect cell, with its atoms at rest, so a negative one is in the gap and a positive one in the band. That edge is at Γ, from a 2×2×2 mesh. Electrons that spread over more than a quarter of the atoms are the band's, and give no value. Atoms' shares and charges, lengths and harmonic wavenumbers are r²SCAN's. A free energy adds the ideal gas and three modes for each atom that comes or goes, and no other change in the film's vibrations or edges. To see whether the glass itself had relaxed, each full shell's form was undone, with any missing O put back in the best of up to 25 holes. A form one hop away wasn't, and may include such a gain. It's the end of one of the lowest few hops, and others may end lower. In, Ga and Zn count as bonded to O within 2.65, 2.35 and 2.5 Å, and to H within 2.45, 2.2 and 2.25. A bond to O is broken or made if it passes that by 0.15 Å on both sides. Coordinates are in Å from the O, the vacant site, the H or the middle of two H.", "film's_making": "The film is modelled by 8 cubic, periodic and stoichiometric cells of 168 atoms, with no surface and no hydrogen of their own. A learned potential cooled each from a melt, at 10 K/ps from 1,900 to 700 K, at no pressure. r²SCAN relaxed the cells to zero pressure, though a cube keeps a shear stress of about 1 GPa, and aged them: it put a vacancy (neutral, and +2) or a proton at each O, or a hydride beside each metal atom, relaxed, undid that and relaxed again, and kept any form that was over 0.04 eV lower with no O–O or metal–metal bond. A wider search can still find lower ones. A sputtered or ALD film isn't made so, and its structure may differ.", "known_errors": "At 34 sites r²SCAN's search was repeated with twice the effort and another seed. Of their 60 forms, 49 kept their energy within 0.05 eV. Seven came out lower, by up to 0.4 eV (about 30% of r²SCAN's gap), and four higher, by up to 0.75. Forms in five compositions were relaxed again in cells eight times as large, in r²SCAN at the lower cutoff and with no new search. Some bare vacancies then gave their electrons to the band, and fell by 0.4 to 1.5 eV (30% of r²SCAN's gap or more), so the small cell can hold forms that a film wouldn't. They were all three neutral ones whose filled level lay within 0.3 eV of the conduction edge, three of 13 from there to 0.7, and seven of nine at +1 within 0.6, but none of 13 deeper forms. With electrons kept at the defect, 39 levels moved by 0.05 eV (root mean square; 4% of that gap), and 81 formation energies by 0.06, but 20 others, in which more than five atoms move over 0.5 Å, by 0.18 (15%). At the same structures, 16 r²SCAN levels differed in VASP by 0.04 eV, and 40 formation energies by 0.07 (root mean squares; 3 and 5% of the gap). From each method's conduction edge, 29 levels lay on average 0.57 eV higher in r²SCAN than in the RPA with G₀W₀'s edge, and 0.40 higher in HSE06 (19 and 14% of G₀W₀'s gap). DD-PBE0's and HISS's differed from the RPA's by 2 and 5% of it (root mean squares), though their gaps are 17% wider. Those tests were made before the hydroxyl was searched at −1. With about twice the starts its energy stayed within 0.05 eV at 17 of 24 sites, fell at six, by up to 0.3 eV (about 25% of r²SCAN's gap), and rose at one, by 0.4. A site then also starts from the whole cell's other minima, which lowered about one in eight, by a median of 0.3 eV and up to 1.2. Others may be missed by as much. In cells eight times as large, 20 forms with two electrons trapped beside one H were relaxed again too. Five of the nine whose filled level lay over r²SCAN's conduction edge or within 0.3 eV of it gave them to the band, but none of 11 deeper ones. With their electrons kept, their levels moved by 0.05 eV (root mean square; 3% of r²SCAN's gap). With the hydroxyl, 13 r²SCAN levels differed in VASP by 0.02 eV (2% of the gap), and 11 lay on average 0.57 eV over the RPA's, HSE06's 0.36 over, DD-PBE0's 0.04 under and HISS's 0.06 over (19, 12, 1 and 2% of G₀W₀'s gap). The correction for images puts its whole charge at the H, which by a model of two point charges lowers its level by about 0.02 eV.", "lab_check": "We found no measured thermodynamic level or formation energy of this defect in an amorphous film, so those and their trends with composition are unchecked. r²SCAN and HSE06 make H a shallow donor in crystalline ZnO, In₂O₃ and β-Ga₂O₃, as H or muonium is observed to be, while DD-PBE0 and HISS put its (+1/−1) level 0.3 eV under β-Ga₂O₃'s conduction edge. In dense amorphous InGaZnO₄ each method makes the lowest H⁺ stabler than the lowest H⁻ up to the conduction edge, in all eight cells, and in HSE06 no neutral atom was stable at any of 58 sites, as measured carriers and muons imply. A hydroxyl beside two trapped electrons, which was searched after that check, is stabler than the cell's lowest H⁺ at the edge in one of them in DD-PBE0 and HISS, and in none in r²SCAN or HSE06. With no bar set, H⁻'s filled level there (at the 50 or so sites where it stood out from the valence band) was on average 27% shallower in HSE06 than a measured state that grows with H but may be OH's, and 3 to 6% deeper in HISS and DD-PBE0. Five of hydrogen's harmonic wavenumbers in crystalline ZnO and In₂O₃ were 5.3% from measured ones in r²SCAN (root mean square, with the stretches' anharmonicity taken out), which just misses our bar of 5%. HSE06's gap of amorphous InGaZnO₄ is 21% under measured ones, and DD-PBE0's and HISS's are 8 to 9% over.", "cell": {"atoms": "In42 Ga14 Zn14 O98", "side_Å": 13.01, "film's_density_g/cm³": 6.27}, "site": "cell 1, site 127, an O that was chosen at random, apart from its cell's others", "cell's_gap_eV": {"r²SCAN": 1.2, "HSE06": 2.21, "DD-PBE0": 3.0, "HISS": 3.12, "HSE06, relaxed": 2.32}, "calculated_static_permittivity_in_the_correction": 13.9, "charges": [{"charge": "+1", "starting_structures": "57, of which 12 went to another place or bonding", "hydrogen_is": "a hydroxyl", "hydrogen": [{"nearest_O_Å": 0.977, "next_O_Å": 2.17, "between_those_O_Å": 3.09, "nearest_O's_metals": "In at 2.28 Å (6 O), In at 2.30 Å (6 O), In at 2.31 Å (6 O)", "Bader_charge_e": 0.58}], "from_the_chosen_site_Å": 3.04, "film's_change": {"furthest_move": "O by 0.61 Å", "move_over_0.5_Å": "1 O", "bonds_broken": "1 Ga–O"}, "atoms_within_3.5_Å_xyz": "H 0.00 0.00 0.00; O 0.56 0.79 0.14; O -0.50 -1.95 -0.81; In 0.52 1.51 -2.05; O 0.94 -1.32 2.06; Zn -0.35 -2.41 1.10; O -1.45 1.88 -1.25; In 2.42 -0.05 1.16; Ga 1.23 -1.90 -1.51; In -0.75 2.59 0.73; O 0.64 -0.47 -2.78; Zn -0.59 -0.21 2.84; O 2.75 -1.05 -0.75; Ga -2.68 0.49 -1.59; O -1.88 -1.57 2.14; O -0.79 1.70 2.71", "H's_wavenumbers_cm⁻¹": [3532, 947, 816], "formation_energy_eV": {"r²SCAN": -0.55, "HSE06": -0.36, "DD-PBE0": -0.02, "HISS": -0.02, "HSE06, relaxed": -0.33}, "of_which_the_images'_correction_in_r²SCAN_eV": 0.1, "a_lower_form_one_hop_away": {"hop": "the proton moves to another O", "barrier_in_r²SCAN_eV": 0.85, "formation_energy_eV": {"r²SCAN": -0.77, "HSE06": -0.6, "DD-PBE0": -0.26, "HISS": -0.25, "HSE06, relaxed": -0.56}}, "to_add_for_a_free_energy_eV": {"for its H, against 0.05 bar of H₂": {"100 °C": 0.45, "250 °C": 0.57}}}, {"charge": "0", "searched_without": "any start from the hydroxyl beside trapped electrons, which with one electron may be a form too, and the lowest", "starting_structures": "2, of which 2 gave electrons to the conduction band", "no_form": "r²SCAN found none here, and the hybrids weren't tried."}, {"charge": "−1", "searched_as": "H⁻ on metal", "starting_structures": "45, of which 13 went to another place or bonding and 12 gave electrons to the conduction band", "hydrogen_is": "H on metal", "hydrogen": [{"nearest_O_Å": 2.319, "its_metals": "In at 1.91 Å (4 O), In at 1.92 Å (5 O)", "Bader_charge_e": -0.42}], "from_the_chosen_site_Å": 2.98, "film's_change": {"furthest_move": "O by 1.38 Å", "move_over_0.5_Å": "1 O and 1 Ga", "bonds_broken": "2 In–O and 2 Ga–O", "bonds_made": "1 Ga–O"}, "atoms_within_3.5_Å_xyz": "H 0.00 0.00 0.00; In -1.20 -0.78 1.27; In -1.05 1.28 -0.97; O 1.58 -1.39 -0.98; O -2.56 0.02 -0.13; O -1.00 2.24 0.99; O 2.33 1.26 0.71; Ga 0.35 -1.42 -2.32; O 0.04 -2.58 1.30; O -0.49 0.21 -2.88; Zn 2.86 0.02 -0.74; Zn 0.85 2.70 0.95; O -0.52 -0.09 3.04; O -1.37 -1.95 -2.04; Ga 1.28 -2.96 -0.06; O 0.37 2.65 -1.87", "H's_wavenumbers_cm⁻¹": [1270, 1201, 682], "highest_filled_Kohn–Sham_level_with_over_8%_on_H,_where_near_or_over_the_valence_edge_eV": {"HSE06": -2.0, "DD-PBE0": -2.77, "HISS": -2.81, "HSE06, relaxed": -2.0}, "formation_energy_eV": {"r²SCAN": 1.24, "HSE06": 0.99, "DD-PBE0": 0.62, "HISS": 0.44, "HSE06, relaxed": 0.96}, "of_which_the_images'_correction_in_r²SCAN_eV": 0.09, "to_add_for_a_free_energy_eV": {"for its H, against 0.05 bar of H₂": {"100 °C": 0.31}}}, {"charge": "−1", "searched_as": "a hydroxyl beside two trapped electrons", "starting_structures": "97, of which 63 gave electrons to the conduction band, 18 went to another place or bonding and 1 trapped their charge elsewhere in the film. The structure given was relaxed from a minimum of another search in this cell", "hydrogen_is": "a hydroxyl", "hydrogen": [{"nearest_O_Å": 1.01, "next_O_Å": 1.53, "between_those_O_Å": 2.54, "nearest_O's_metals": "Ga at 2.12 Å (5 O), In at 2.17 Å (6 O), In at 2.22 Å (6 O)", "Bader_charge_e": 0.62}], "trapped_electrons": {"of_the_highest_filled_level": "Ga with 3 O has 19% (and gains 0.64 e), In with 4 O has 13% (and gains 0.43 e)", "closest_of_those_metals": "Ga–In at 2.68 Å, against 2.96 in the perfect film"}, "from_the_chosen_site_Å": 3.42, "film's_change": {"furthest_move": "O by 1.92 Å", "move_over_0.5_Å": "4 O and 1 Ga", "bonds_broken": "1 In–O, 3 Ga–O and 1 Zn–O", "bonds_made": "1 Zn–O"}, "atoms_within_3.5_Å_xyz": "H 0.00 0.00 0.00; O -0.78 -0.45 -0.46; O 1.26 0.63 0.60; Zn 1.92 -0.70 -0.87; Zn -0.25 2.30 0.93; In -2.25 1.02 -1.09; In -2.14 -1.47 0.97; Ga -0.66 -1.68 -2.18; O 0.89 -2.38 -1.28; O -2.07 1.82 0.90; Ga 1.29 0.35 2.67; O 1.62 -0.05 -2.75; O -0.84 2.36 -2.05; O -1.56 -0.63 2.78; O 0.11 1.89 2.79; O 1.76 -1.48 2.50; O -1.68 -0.24 -2.96", "H's_wavenumbers_cm⁻¹": [2767, 1208, 1015], "trapped_electrons'_Kohn–Sham_level_eV": {"r²SCAN": -0.3, "HSE06": -0.89, "DD-PBE0": -1.62, "HISS": -1.43, "HSE06, relaxed": -0.96}, "formation_energy_eV": {"r²SCAN": 0.79, "HSE06": 0.53, "DD-PBE0": 0.18, "HISS": 0.12, "HSE06, relaxed": 0.51}, "of_which_the_images'_correction_in_r²SCAN_eV": 0.09, "relaxed_at_+1,_in_r²SCAN_at_the_lower_cutoff": {"over_the_form_given_at_+1_eV": 0.06, "film's_furthest_atom_from_its_first_place_Å": 1.94}}], "level_(+1/−1)_from_the_conduction_edge_eV": {"r²SCAN": 0.67, "HSE06": 0.44, "DD-PBE0": 0.1, "HISS": 0.07, "HSE06, relaxed": 0.42}, "that_level_with_each_form_at_−1_eV": {"searched as H⁻ on metal": {"r²SCAN": 0.89, "HSE06": 0.67, "DD-PBE0": 0.32, "HISS": 0.23, "HSE06, relaxed": 0.64}, "searched as a hydroxyl beside two trapped electrons": {"r²SCAN": 0.67, "HSE06": 0.44, "DD-PBE0": 0.1, "HISS": 0.07, "HSE06, relaxed": 0.42}}, "that_level_with_the_lower_forms_one_hop_away_eV": {"r²SCAN": 0.78, "HSE06": 0.57, "DD-PBE0": 0.22, "HISS": 0.18, "HSE06, relaxed": 0.53}, "stable_charge_at_the_conduction_edge,_before_any_hop": {"r²SCAN": "+1", "HSE06": "+1", "DD-PBE0": "+1", "HISS": "+1", "HSE06, relaxed": "+1"}, "those_methods_agree_on_it": true, "notes": ["In the first form at −1, the film doesn't go back once the defect is undone, but in r²SCAN stays 0.15 eV over where it began.", "In the second form at −1, the film doesn't go back once the defect is undone, but in r²SCAN stays 0.40 eV over where it began."], "note_on_the_runs": "A run of rough relaxations has up to four, with the time of all and the steps of the longest.", "run_times": ["rough r²SCAN relaxations of a search, in our DFT code, 32 runs (168 to 169 atoms): 58 to 473 s each on 8 vCPUs (AMD EPYC).", "relaxations with a learned potential, and not DFT, 2 runs (169 atoms): 8 to 9 s each on one shared H100.", "r²SCAN relaxation and single point, in our DFT code, 5 runs (168 to 169 atoms): 191 to 310 s each on 8 vCPUs (AMD EPYC).", "single points in HSE06, DD-PBE0, HISS, with the search for lower states, in our DFT code, 3 runs (168 to 169 atoms): 39 to 61 s each on one H200.", "HSE06 relaxation and single point, in our DFT code, 3 runs (168 to 169 atoms): 21 to 29 s each on one H200.", "r²SCAN force constants by finite differences, in our DFT code, 3 runs (169 atoms): 235 to 567 s each on 8 vCPUs (AMD EPYC).", "the molecule H₂ in each method, in our DFT code (2 atoms): 46 s on one H200.", "rough r²SCAN relaxations of a search, in our DFT code, 27 runs (168 to 169 atoms): 141 to 2,511 s each on 4 vCPUs (AMD EPYC, Intel Xeon).", "single points in HSE06, DD-PBE0, HISS, with the search for lower states, in our DFT code (169 atoms): 45 s on one H100.", "HSE06 relaxation and single point, in our DFT code (169 atoms): 25 s on one H100.", "r²SCAN relaxation and single point, in our DFT code (168 atoms): 18 s on one H200.", "single points in r²SCAN, HSE06, DD-PBE0, HISS, with the search for lower states, in our DFT code (168 atoms): 128 s on one H200.", "single points in HSE06, with the search for lower states, in our DFT code (168 atoms): 41 s on one H200."]}